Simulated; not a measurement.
{"material": "amorphous SiO₂/largely crystalline HfO₂ with an oxide layer of 75% Ti and 25% Y", "family": "dipole layers between amorphous silica and largely crystalline hafnia", "design": {"dopant": "Ti", "codopant": "Y", "share": 25}, "added_cations_1e14_per_cm2": {"Ti": 5.44, "Y": 1.81}, "method": "Learned potentials made this structure. NEP89 quenched the two films, and PET-MAD relaxed them, and then, with every mass set to 25 u, melted the middle of the stack at 5000 K, held it at 3200 K for 4.5 ps, cooled it to 1400 K in 9 ps and then to 100 K, and relaxed it. r²SCAN at 500 eV (PAW, Γ point, dipole correction) then relaxed it for up to 12 steps, towards 0.12 eV/Å. Atoms tagged 0 stayed where the potentials put them, and those tagged 2 moved as one body. The undoped stacks' and crystalline oxides' values were calculated beforehand in the DFT code, with the same PAW files. A threshold shift is the vacuum step of a blank, which is the same stack with a layer of HfO₂, less this stack's.", "check_against_measurements": "This method missed its check: for six elements, differences between mean shifts were 0.32 V off, where 0.25 was allowed and predicting no change gives 0.44. That supports a large change's direction, and not its size. The other quantities are unchecked. Measured with Ti alone, in other stacks: about +0.25 V for 1 nm of its oxide (Maeng et al., Applied Physics Letters 96, 082905, 2010). Measured with Y alone, in other stacks: −0.14 V for 0.1 nm of its oxide, and −0.22 V for 0.7 nm (Zheng et al., IEEE Transactions on Electron Devices, 2022).", "limits": "There is no silicon channel, gate metal or fixed charge, and the layer was put at the interface by hand. The potentials have no explicit long-range electrostatics. PET-MAD's energies favour large dipoles more than r²SCAN's do, so it probably exaggerates differences between layers. The slab's free faces can set its gap. The melt's height is fixed by an assumed volume for each oxide, which the added thickness mostly repeats.", "note": "This is one small glass. Its step scatters from glass to glass by 0.6 to 1.2 V, depending on the layer, so only the mean of many is a prediction. A state's shares are as the DFT code divides it among the atoms, and another division would give other shares.", "zero_of_the_shifts": "The blank only adds HfO₂ to HfO₂, which should shift nothing, yet its vacuum step lies 0.26 ± 0.05 V from that of the stack with no layer, for an unknown cause. So the zero of these shifts is unsure by about that much, and those from the blank were mostly more negative than the measured ones. This layer's mean shift is negative from the blank and positive from the stack with no layer, so the calculation doesn't show which way it moves a threshold.", "threshold_shift_of_all_cells_V": {"mean": -0.105, "standard_error": 0.063, "cells": 127, "mean_from_the_stack_with_no_layer": 0.158}, "r2SCAN": {"vacuum_step_hafnia_less_silica_eV": -1.325, "slab_gap_eV": 3.18, "highest_filled_state_shares": {"O": 0.95, "Si": 0.0, "Hf": 0.05, "Y": 0.0, "Ti": 0.0}, "lowest_empty_state_shares": {"O": 0.18, "Si": 0.0, "Hf": 0.02, "Y": 0.0, "Ti": 0.79}, "threshold_shift_V": -0.195, "largest_force_left_eV_per_angstrom": 0.167, "dopants": {"Ti": {"effective_coordination_number": 4.06, "oxygen_bond_angstrom": 1.851, "share_of_its_oxygens_on_Si": 0.5, "share_of_its_oxygens_on_Hf": 0.5}, "Y": {"effective_coordination_number": 5.73, "oxygen_bond_angstrom": 2.28, "share_of_its_oxygens_on_Si": 0.31, "share_of_its_oxygens_on_Hf": 0.69}}, "Si_O_Si_bridges": 40, "oxygens_on_one_Si": 16, "O_O_bonds": 0}, "structure_from_the_learned_potentials": {"cell_angstrom": [10.5, 10.5, 29.0], "elements": "O Si O Si O O O Si O O Si Si O O Si Si O Si O Si O O O O O O Si O O Si Si O Si O O O O O O O O O Si O Si Si Si Si O O O O O O O O Si Si O O O O Si Si O O Si O O O O Si O O Hf O Hf O O O O O O O Hf Hf O Hf O O O O O O O O O O O Hf O Hf O O O Hf Hf O Hf O Hf O O O O Hf O O O O O Hf Hf Hf O Hf O Hf O O O O O Hf Hf O Hf Hf Hf O Hf O Hf O O Y O O O O Ti Y O O O O Ti O Ti O O Ti Ti O O Ti O", "tags": "10011010111001110001011000111001110010000001100101111000100010110011111012112111111111122212211122222221211122212221212122211111222121122221112211111111111111111111111", "positions_angstrom": [[6.947, 4.142, 11.1], [8.084, 5.656, 6.607], [2.458, 1.23, 7.804], [1.482, 4.543, 15.02], [4.061, 6.108, 9.93], [4.621, 7.228, 5.512], [2.348, 3.041, 9.888], [8.967, 0.831, 7.192], [3.73, 9.891, 11.257], [5.879, 8.516, 10.795], [2.874, 3.392, 11.379], [7.81, 8.662, 6.809], [7.625, 8.585, 8.442], [8.37, 6.848, 10.596], [3.055, 6.323, 11.186], [6.682, 9.334, 9.623], [8.011, 5.58, 8.236], [2.859, 3.557, 5.774], [8.404, 7.239, 6.28], [9.011, 7.846, 11.715], [5.014, 1.647, 7.25], [9.965, 7.038, 12.778], [1.222, 6.092, 14.869], [6.356, 9.006, 6.177], [0.539, 3.223, 7.972], [4.599, 8.04, 7.976], [5.833, 2.992, 10.96], [9.388, 4.501, 10.332], [5.02, 9.192, 13.471], [5.016, 5.669, 5.926], [3.93, 6.607, 8.402], [7.54, 10.492, 10.436], [1.226, 7.397, 9.195], [2.449, 4.932, 11.796], [9.648, 1.973, 6.243], [4.716, 5.544, 7.504], [0.927, 0.387, 10.787], [10.43, 6.488, 8.96], [6.643, 5.344, 5.842], [5.637, 10.237, 8.765], [2.336, 6.854, 8.16], [2.965, 3.714, 7.386], [6.07, 1.26, 8.397], [3.899, 7.28, 12.197], [4.693, 8.741, 11.94], [10.417, 3.417, 6.453], [4.815, 8.59, 6.446], [0.215, 1.376, 16.869], [9.85, 0.458, 8.486], [9.649, 9.081, 10.851], [8.69, 2.189, 11.473], [2.552, 2.107, 12.305], [1.765, 7.183, 10.72], [3.967, 4.629, 5.179], [7.546, 1.38, 7.75], [0.984, 8.976, 9.051], [7.589, 0.991, 11.732], [3.644, 0.997, 6.661], [3.87, 9.921, 6.231], [9.304, 4.615, 6.222], [4.462, 3.636, 11.4], [1.226, 3.705, 5.471], [9.03, 5.852, 9.485], [8.487, 3.815, 11.485], [8.76, 9.914, 6.404], [3.258, 1.998, 5.415], [10.497, 10.049, 9.751], [6.151, 1.725, 11.911], [5.853, 2.419, 9.472], [8.698, 4.381, 13.003], [7.869, 0.286, 13.116], [2.073, 2.758, 8.338], [7.255, 2.552, 14.911], [3.284, 9.167, 21.999], [8.244, 6.29, 14.15], [8.766, 4.821, 15.599], [1.532, 8.053, 22.284], [1.481, 7.949, 19.982], [2.343, 10.445, 18.766], [3.486, 2.517, 17.938], [5.05, 7.9, 20.118], [10.118, 5.005, 18.562], [5.095, 2.602, 20.072], [2.099, 8.878, 15.959], [3.323, 1.358, 19.676], [3.248, 6.492, 19.723], [1.686, 1.396, 16.099], [10.282, 0.14, 23.387], [8.531, 4.238, 23.813], [5.03, 4.237, 23.821], [3.31, 7.851, 18.156], [8.534, 1.432, 23.762], [1.534, 9.492, 23.811], [5.047, 0.138, 19.353], [8.323, 7.792, 15.503], [0.183, 2.344, 18.172], [10.281, 9.168, 21.998], [8.531, 9.49, 23.813], [5.031, 6.68, 23.764], [3.283, 5.387, 23.389], [10.279, 1.39, 21.802], [3.284, 0.137, 23.39], [1.529, 6.682, 23.756], [8.251, 2.634, 19.998], [1.528, 1.433, 23.76], [1.446, 3.972, 18.655], [10.372, 6.672, 19.688], [1.516, 5.442, 20.086], [6.782, 0.138, 23.389], [3.284, 3.918, 21.998], [8.53, 2.802, 22.287], [8.52, 7.406, 20.159], [6.778, 3.919, 22.0], [3.284, 1.391, 21.807], [5.032, 9.489, 23.816], [4.677, 5.395, 14.902], [6.776, 6.641, 21.807], [9.481, 2.09, 16.056], [6.779, 9.169, 21.997], [1.875, 2.688, 20.153], [10.282, 6.64, 21.803], [8.53, 8.053, 22.287], [6.78, 5.387, 23.391], [1.482, 8.954, 17.871], [5.028, 5.423, 19.982], [8.482, 9.072, 17.417], [6.595, 2.224, 17.729], [4.982, 8.974, 18.287], [1.535, 4.24, 23.813], [3.283, 6.641, 21.806], [5.035, 1.432, 23.766], [7.518, 10.321, 15.957], [8.533, 6.679, 23.757], [5.106, 4.039, 18.491], [6.707, 6.607, 19.676], [10.283, 3.916, 21.998], [5.032, 8.051, 22.288], [1.534, 2.802, 22.286], [10.283, 5.388, 23.386], [10.148, 7.926, 18.015], [6.853, 1.274, 19.672], [7.844, 10.289, 18.816], [5.031, 2.801, 22.29], [6.78, 1.393, 21.806], [4.788, 9.652, 16.392], [8.649, 3.518, 17.986], [10.345, 10.315, 17.233], [3.062, 4.073, 14.607], [3.254, 4.983, 18.382], [7.84, 8.12, 12.863], [2.323, 0.286, 11.995], [0.923, 8.105, 14.185], [9.91, 9.62, 14.377], [6.39, 5.754, 14.036], [4.065, 7.216, 15.201], [7.028, 4.964, 18.561], [6.417, 1.476, 15.966], [4.617, 1.718, 15.522], [3.105, 2.547, 16.109], [2.297, 9.705, 13.455], [6.734, 7.947, 18.041], [9.099, 3.358, 14.667], [3.859, 8.991, 15.012], [1.642, 3.996, 16.564], [5.101, 4.463, 16.505], [8.211, 9.456, 14.316], [0.405, 3.576, 14.288]]}, "structure_after_r2SCAN": {"cell_angstrom": [10.5, 10.5, 29.0], "elements": "O Si O Si O O O Si O O Si Si O O Si Si O Si O Si O O O O O O Si O O Si Si O Si O O O O O O O O O Si O Si Si Si Si O O O O O O O O Si Si O O O O Si Si O O Si O O O O Si O O Hf O Hf O O O O O O O Hf Hf O Hf O O O O O O O O O O O Hf O Hf O O O Hf Hf O Hf O Hf O O O O Hf O O O O O Hf Hf Hf O Hf O Hf O O O O O Hf Hf O Hf Hf Hf O Hf O Hf O O Y O O O O Ti Y O O O O Ti O Ti O O Ti Ti O O Ti O", "tags": "10011010111001110001011000111001110010000001100101111000100010110011111012112111111111122212211122222221211122212221212122211111222121122221112211111111111111111111111", "positions_angstrom": [[7.024, 4.124, 11.219], [8.084, 5.656, 6.607], [2.458, 1.23, 7.804], [2.125, 4.712, 14.627], [4.056, 6.109, 9.92], [4.621, 7.228, 5.512], [2.367, 3.031, 9.872], [8.967, 0.831, 7.192], [3.751, 9.756, 10.999], [5.904, 8.354, 10.675], [2.943, 3.399, 11.338], [7.81, 8.662, 6.809], [7.625, 8.585, 8.442], [8.476, 6.77, 10.634], [3.045, 6.304, 11.175], [6.68, 9.317, 9.617], [8.011, 5.58, 8.236], [2.859, 3.557, 5.774], [8.404, 7.239, 6.28], [9.166, 7.872, 11.616], [5.014, 1.647, 7.25], [10.244, 7.111, 12.611], [1.856, 6.262, 14.45], [6.356, 9.006, 6.177], [0.539, 3.223, 7.972], [4.599, 8.04, 7.976], [5.87, 3.034, 10.943], [9.375, 4.353, 10.162], [5.131, 9.228, 13.208], [5.016, 5.669, 5.926], [3.93, 6.607, 8.402], [7.44, 10.434, 10.584], [1.23, 7.401, 9.188], [2.423, 4.909, 11.733], [9.648, 1.973, 6.243], [4.716, 5.544, 7.504], [0.948, 0.484, 10.678], [10.43, 6.488, 8.96], [6.643, 5.344, 5.842], [5.637, 10.237, 8.765], [2.336, 6.854, 8.16], [2.965, 3.714, 7.386], [6.07, 1.26, 8.397], [3.954, 7.214, 12.189], [4.698, 8.666, 11.754], [10.417, 3.417, 6.453], [4.815, 8.59, 6.446], [0.995, 1.522, 16.5], [9.85, 0.458, 8.486], [9.637, 9.133, 10.733], [8.652, 2.098, 11.569], [2.736, 2.084, 12.235], [1.793, 7.202, 10.702], [3.967, 4.629, 5.179], [7.546, 1.38, 7.75], [0.984, 8.976, 9.051], [7.465, 0.968, 11.856], [3.644, 0.997, 6.661], [3.87, 9.921, 6.231], [9.304, 4.615, 6.222], [4.51, 3.759, 11.262], [1.226, 3.705, 5.471], [9.057, 5.795, 9.465], [8.582, 3.735, 11.428], [8.76, 9.914, 6.404], [3.258, 1.998, 5.415], [10.53, 10.088, 9.708], [6.056, 1.765, 11.919], [5.942, 2.442, 9.462], [9.145, 4.416, 12.797], [7.569, 0.341, 13.327], [2.073, 2.758, 8.338], [7.948, 2.676, 14.61], [4.057, 9.391, 21.597], [8.86, 6.309, 13.997], [9.47, 4.863, 15.368], [2.305, 8.277, 21.882], [2.228, 8.142, 19.618], [3.275, 10.58, 18.39], [4.218, 2.684, 17.565], [5.8, 8.074, 19.738], [10.85, 5.159, 18.203], [5.859, 2.833, 19.676], [2.691, 8.93, 15.676], [4.129, 1.58, 19.298], [4.02, 6.646, 19.338], [2.45, 1.59, 15.732], [11.056, 0.364, 22.985], [9.304, 4.461, 23.411], [5.803, 4.461, 23.418], [4.05, 8.013, 17.803], [9.307, 1.655, 23.36], [2.307, 9.715, 23.409], [5.873, 0.347, 19.046], [9.29, 7.925, 15.236], [0.932, 2.519, 17.777], [11.054, 9.391, 21.596], [9.304, 9.713, 23.411], [5.805, 6.904, 23.361], [4.056, 5.611, 22.987], [11.052, 1.614, 21.4], [4.057, 0.36, 22.988], [2.302, 6.905, 23.354], [8.999, 2.905, 19.605], [2.301, 1.657, 23.357], [2.195, 4.14, 18.257], [11.124, 6.816, 19.307], [2.281, 5.624, 19.687], [7.555, 0.362, 22.987], [4.058, 4.141, 21.596], [9.303, 3.026, 21.885], [9.269, 7.612, 19.706], [7.551, 4.142, 21.598], [4.057, 1.614, 21.405], [5.806, 9.712, 23.414], [5.237, 5.519, 14.52], [7.55, 6.865, 21.405], [10.212, 2.137, 15.684], [7.553, 9.393, 21.595], [2.638, 2.87, 19.759], [11.055, 6.863, 21.401], [9.304, 8.277, 21.885], [7.554, 5.61, 22.989], [2.243, 9.117, 17.637], [5.797, 5.595, 19.572], [9.244, 9.241, 17.277], [7.333, 2.342, 17.342], [5.666, 9.211, 17.973], [2.308, 4.463, 23.411], [4.056, 6.864, 21.403], [5.808, 1.655, 23.363], [8.236, 10.389, 15.879], [9.306, 6.902, 23.355], [5.844, 4.2, 18.063], [7.444, 6.79, 19.259], [11.056, 4.139, 21.596], [5.805, 8.274, 21.886], [2.307, 3.025, 21.884], [11.056, 5.611, 22.984], [10.95, 8.056, 17.654], [7.652, 1.491, 19.297], [8.761, 10.484, 18.677], [5.804, 3.024, 21.888], [7.554, 1.616, 21.403], [5.475, 9.837, 16.07], [9.382, 3.708, 17.564], [11.151, 10.459, 16.895], [3.663, 4.193, 14.148], [4.012, 5.15, 17.998], [8.09, 8.19, 12.813], [2.425, 0.292, 11.776], [1.106, 8.285, 14.188], [10.186, 9.966, 13.717], [7.002, 5.85, 13.838], [4.836, 7.265, 15.202], [7.721, 5.186, 18.037], [7.116, 1.523, 15.568], [5.328, 1.835, 15.14], [3.896, 2.753, 15.707], [2.294, 9.757, 13.164], [7.434, 8.197, 17.698], [9.785, 3.407, 14.359], [4.417, 8.978, 14.902], [2.35, 4.221, 16.174], [5.589, 4.401, 16.03], [8.62, 9.524, 14.145], [1.028, 3.737, 13.932]]}, "run_times": ["melt and quench of 2 cells with the learned potential PET-MAD, 64 runs (167 atoms): 3,027 to 7,310 s each on 4 vCPUs (AMD EPYC, Intel Xeon).", "r²SCAN relaxation, 128 runs (167 atoms): 113 to 884 s each on 16 vCPUs (AMD EPYC, Intel Xeon).", "HSE06 single point, 4 runs (167 atoms): 478 to 940 s each on 16 vCPUs (AMD EPYC, Intel Xeon)."]}